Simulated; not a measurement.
{"material": "amorphous BeO on Si", "family": "amorphous insulators on silicon, germanium and other cubic channels", "design": {"channel": "Si", "host": "Be", "guest": null, "share": 0.2, "nitrogen": 0}, "what": "one periodic stack of amorphous BeO and Si(001), with two interfaces", "formula": "Be84O100Si88", "method": "A stack is periodic, with two abrupt interfaces on Si(001), and has no native oxide, interlayer, hydrogen or fixed charge. The insulator has just enough extra anions to take the electrons of the faces' cut bonds. The insulator was melted and quenched between the faces by the learned potential PET-MAD, with every mass set to 25 u, under restraints that keep the channel whole, its back bonds free of anions, the anions apart and the film unpolarised. Then r²SCAN relaxed it for up to about eight steps at one k-point, with the channel's inner planes held, and lined up the two sides by the potentials at their atoms. The insulator's edges are medians over 6 cells of the glass alone, which PET-MAD quenched and r²SCAN relaxed. They are from PBE0 with 1/ε∞ of exact exchange, in one snapshot of PET-MAD's zero-point and 300 K vibrations. The channel's edges are HSE06's at r²SCAN's lattice, with the valence edge raised as spin–orbit coupling raises r²SCAN's. The code is our DFT code, but for the channel's lattice and spin–orbit shift and the glass's ε∞, which are VASP's.", "check_against_measurements": {"summary": "This method failed its check, against internal photoemission from one group on 12 channels and photoemission from seven groups on silicon. Between channels, a change in the insulator's conduction edge over the channel's valence edge was 0.68 eV off (root mean square), where 0.5 was allowed and predicting no change gives 0.70. A change of insulator was 0.69 eV off for electrons, against 0.64, and 0.87 for holes, against 0.92. Without silica, both were about twice as far off as predicting no change. Against internal photoemission, the conduction edges of insulators other than silica lay 0.5 eV too low on silicon, on average, and 0.5 eV too high on germanium. Barriers for holes were 0.7 eV too high on average, and Al₂O₃'s and HfO₂'s on silicon 0.9 to 2.3 eV too high. Nine of the alloy channels weren't compared, SiGe among them. The channel's gap, which the barrier for electrons subtracts, is unchecked, as are the density, the permittivity and the bonds.", "properties": {}}, "caveats": ["The potential feels no long-range field, and it sets where the ions near the interface end up, and so the interface's dipole. Melting eight pairs again in r²SCAN moved their mean barriers by up to 0.7 eV, and the standard errors leave that out.", "A stack has a gap if r²SCAN gives it over 0.3 eV at its one k-point. The others are averaged in, and the mean is unsound if they are the majority.", "By our own rule, a cell is partly crystallised if its cations' strongest Bragg peak is over half a perfect crystal's. Glassy ones have 0.15 to 0.4 of it, and some lie between.", "The hybrid's gaps of these glasses can miss those of real films by about 2 eV either way. Silica's is 9.9 eV against a measured 8.9 (Afanas'ev and Stesmans, 2000)."], "this_stack": {"electron_barrier_ev": 1.863, "hole_barrier_ev": 5.354, "r2scan_gap_at_one_k_point_ev": 1.244}, "mean_of_all_stacks": {"electron_barrier_ev": 2.825, "hole_barrier_ev": 4.393, "percent_with_a_gap": 90.0}, "partly_crystallised": false, "strongest_bragg_peak_of_the_cations": 0.162, "mean_atom_of_the_channel_faces": {"bonds_to_insulator_anions": 2.062, "bonds_to_insulator_cations": 0.0, "bonds_along_the_face": 0.0, "share_with_under_four_bonds": 0.0}, "largest_force_left_ev_angstrom": 0.114, "quench_ps": 15.3, "structure_from_learned_potential": {"lattice_angstrom": [[10.88, 0.0, 0.0], [0.0, 10.88, 0.0], [0.0, 0.0, 29.949]], "sites_fractional": [["Si", 0.9924, 0.9691, 0.4528], ["Si", 0.2778, 0.2826, 0.4562], ["Si", 0.987, 0.4841, 0.4493], ["Si", 0.2794, 0.7718, 0.4494], ["Si", 0.5216, 0.0081, 0.462], ["Si", 0.74, 0.2239, 0.4577], ["Si", 0.4968, 0.4827, 0.4587], ["Si", 0.7755, 0.7674, 0.4535], ["Si", 0.1328, 0.3758, 0.4076], ["Si", 0.3832, 0.1268, 0.4151], ["Si", 0.1316, 0.8717, 0.4056], ["Si", 0.3879, 0.6216, 0.4096], ["Si", 0.6296, 0.3679, 0.4121], ["Si", 0.881, 0.1191, 0.4113], ["Si", 0.6297, 0.8786, 0.4109], ["Si", 0.8765, 0.6258, 0.4072], ["Si", 0.0021, 0.2486, 0.3647], ["Si", 0.2559, 0.0066, 0.365], ["Si", 0.0021, 0.7495, 0.3621], ["Si", 0.2546, 0.5046, 0.3634], ["Si", 0.5016, 0.2488, 0.3652], ["Si", 0.7522, 0.0022, 0.364], ["Si", 0.5054, 0.7523, 0.3643], ["Si", 0.7482, 0.4975, 0.3645], ["Si", 0.125, 0.125, 0.3179], ["Si", 0.375, 0.375, 0.3179], ["Si", 0.125, 0.625, 0.3179], ["Si", 0.375, 0.875, 0.3179], ["Si", 0.625, 0.125, 0.3179], ["Si", 0.875, 0.375, 0.3179], ["Si", 0.625, 0.625, 0.3179], ["Si", 0.875, 0.875, 0.3179], ["Si", 0.0, 0.0, 0.2725], ["Si", 0.25, 0.25, 0.2725], ["Si", 0.0, 0.5, 0.2725], ["Si", 0.25, 0.75, 0.2725], ["Si", 0.5, 0.0, 0.2725], ["Si", 0.75, 0.25, 0.2725], ["Si", 0.5, 0.5, 0.2725], ["Si", 0.75, 0.75, 0.2725], ["Si", 0.125, 0.375, 0.227], ["Si", 0.375, 0.125, 0.227], ["Si", 0.125, 0.875, 0.227], ["Si", 0.375, 0.625, 0.227], ["Si", 0.625, 0.375, 0.227], ["Si", 0.875, 0.125, 0.227], ["Si", 0.625, 0.875, 0.227], ["Si", 0.875, 0.625, 0.227], ["Si", 0.0, 0.25, 0.1816], ["Si", 0.25, 0.0, 0.1816], ["Si", 0.0, 0.75, 0.1816], ["Si", 0.25, 0.5, 0.1816], ["Si", 0.5, 0.25, 0.1816], ["Si", 0.75, 0.0, 0.1816], ["Si", 0.5, 0.75, 0.1816], ["Si", 0.75, 0.5, 0.1816], ["Si", 0.125, 0.125, 0.1362], ["Si", 0.375, 0.375, 0.1362], ["Si", 0.125, 0.625, 0.1362], ["Si", 0.375, 0.875, 0.1362], ["Si", 0.625, 0.125, 0.1362], ["Si", 0.875, 0.375, 0.1362], ["Si", 0.625, 0.625, 0.1362], ["Si", 0.875, 0.875, 0.1362], ["Si", 0.0039, 0.002, 0.0931], ["Si", 0.248, 0.248, 0.0887], ["Si", 0.9975, 0.5034, 0.0911], ["Si", 0.2567, 0.7411, 0.0924], ["Si", 0.4963, 0.006, 0.0888], ["Si", 0.7484, 0.2488, 0.0904], ["Si", 0.5034, 0.499, 0.0897], ["Si", 0.7452, 0.7501, 0.0906], ["Si", 0.1201, 0.379, 0.0457], ["Si", 0.3664, 0.1221, 0.0391], ["Si", 0.1289, 0.8688, 0.0526], ["Si", 0.3831, 0.6269, 0.0432], ["Si", 0.6205, 0.3679, 0.0431], ["Si", 0.887, 0.1319, 0.0479], ["Si", 0.6268, 0.8821, 0.0451], ["Si", 0.8663, 0.6209, 0.0453], ["Si", 0.9782, 0.2789, 0.998], ["Si", 0.2529, 0.9635, 0.9997], ["Si", 0.9841, 0.7693, 0.0089], ["Si", 0.2683, 0.4796, 0.003], ["Si", 0.4741, 0.2691, 0.9943], ["Si", 0.7866, 0.9846, 0.006], ["Si", 0.4842, 0.7807, 0.9985], ["Si", 0.7602, 0.4778, 0.9982], ["Be", 0.7233, 0.4085, 0.841], ["O", 0.4164, 0.7356, 0.8732], ["Be", 0.3332, 0.0234, 0.7413], ["Be", 0.7811, 0.6348, 0.553], ["O", 0.0207, 0.4735, 0.7093], ["O", 0.2334, 0.3085, 0.7872], ["Be", 0.1356, 0.6729, 0.7944], ["O", 0.8935, 0.8483, 0.7614], ["O", 0.4388, 0.9781, 0.6046], ["Be", 0.9562, 0.3261, 0.8196], ["O", 0.4524, 0.7228, 0.5361], ["Be", 0.7118, 0.1778, 0.6087], ["O", 0.4544, 0.2885, 0.8202], ["O", 0.7696, 0.6249, 0.7628], ["O", 0.9536, 0.706, 0.6975], ["O", 0.8823, 0.7433, 0.5636], ["Be", 0.1182, 0.1103, 0.7015], ["O", 0.8367, 0.5196, 0.8485], ["O", 0.5125, 0.9693, 0.5183], ["O", 0.1083, 0.247, 0.7141], ["O", 0.9863, 0.6467, 0.7839], ["Be", 0.9817, 0.4892, 0.5391], ["Be", 0.5255, 0.0283, 0.5669], ["Be", 0.9699, 0.7171, 0.5998], ["O", 0.6901, 0.5374, 0.9552], ["Be", 0.9952, 0.7544, 0.7457], ["O", 0.0233, 0.586, 0.9014], ["Be", 0.873, 0.551, 0.7964], ["O", 0.223, 0.5203, 0.9519], ["O", 0.9384, 0.4261, 0.7798], ["Be", 0.4445, 0.6204, 0.762], ["O", 0.1284, 0.1456, 0.8737], ["Be", 0.3978, 0.227, 0.7], ["O", 0.0193, 0.0744, 0.6633], ["Be", 0.0456, 0.4473, 0.6183], ["Be", 0.5499, 0.0088, 0.7085], ["O", 0.4537, 0.516, 0.9178], ["O", 0.7464, 0.0646, 0.9646], ["Be", 0.5034, 0.4111, 0.8031], ["O", 0.2259, 0.9575, 0.636], ["O", 0.9584, 0.3288, 0.6434], ["Be", 0.8832, 0.3939, 0.731], ["Be", 0.2624, 0.1969, 0.5468], ["Be", 0.1204, 0.0287, 0.5393], ["O", 0.7477, 0.9389, 0.8887], ["Be", 0.2705, 0.448, 0.7817], ["Be", 0.2713, 0.3, 0.6304], ["Be", 0.0844, 0.9706, 0.6251], ["O", 0.8862, 0.8751, 0.9922], ["O", 0.3195, 0.1892, 0.6586], ["O", 0.1788, 0.5469, 0.7731], ["Be", 0.6848, 0.6741, 0.9337], ["O", 0.5731, 0.9948, 0.8256], ["O", 0.2157, 0.246, 0.5024], ["Be", 0.4862, 0.4673, 0.6984], ["Be", 0.0199, 0.1635, 0.9116], ["O", 0.0901, 0.9637, 0.8139], ["Be", 0.362, 0.2426, 0.7843], ["O", 0.8073, 0.4766, 0.6907], ["O", 0.7302, 0.7394, 0.5047], ["O", 0.6426, 0.1078, 0.4755], ["Be", 0.8249, 0.8431, 0.5288], ["Be", 0.0445, 0.5176, 0.7595], ["O", 0.0461, 0.2316, 0.954], ["O", 0.4053, 0.4879, 0.7761], ["O", 0.628, 0.1259, 0.6965], ["O", 0.4986, 0.3284, 0.6942], ["O", 0.5341, 0.6964, 0.7938], ["O", 0.5247, 0.2382, 0.9458], ["O", 0.7667, 0.2491, 0.513], ["Be", 0.8319, 0.7826, 0.6835], ["Be", 0.1025, 0.8553, 0.8502], ["O", 0.3839, 0.3855, 0.4688], ["Be", 0.6356, 0.6977, 0.6276], ["Be", 0.4625, 0.6683, 0.686], ["O", 0.6743, 0.1468, 0.8845], ["O", 0.6557, 0.3785, 0.8872], ["Be", 0.4715, 0.832, 0.7623], ["Be", 0.8936, 0.0328, 0.5729], ["O", 0.9944, 0.5881, 0.6302], ["Be", 0.3777, 0.244, 0.8603], ["O", 0.0036, 0.8451, 0.8921], ["Be", 0.0581, 0.0941, 0.829], ["O", 0.0688, 0.4211, 0.5694], ["O", 0.3873, 0.8687, 0.4656], ["O", 0.4246, 0.976, 0.6864], ["O", 0.1877, 0.0234, 0.7331], ["O", 0.3618, 0.3713, 0.9829], ["O", 0.0361, 0.3682, 0.8606], ["Be", 0.5298, 0.696, 0.8457], ["Be", 0.834, 0.8335, 0.8795], ["O", 0.8404, 0.4979, 0.5438], ["Be", 0.3414, 0.046, 0.6488], ["Be", 0.2584, 0.5453, 0.6616], ["Be", 0.6373, 0.5855, 0.7766], ["Be", 0.6145, 0.257, 0.9079], ["O", 0.2246, 0.9084, 0.8841], ["O", 0.2548, 0.5556, 0.5501], ["Be", 0.9641, 0.7134, 0.9167], ["Be", 0.4651, 0.8862, 0.6449], ["O", 0.368, 0.871, 0.9846], ["Be", 0.815, 0.3693, 0.655], ["Be", 0.7179, 0.5937, 0.7065], ["Be", 0.8555, 0.1948, 0.7811], ["Be", 0.2883, 0.7857, 0.8632], ["O", 0.8006, 0.7581, 0.8362], ["Be", 0.9327, 0.5617, 0.6809], ["Be", 0.2128, 0.4235, 0.5624], ["O", 0.1801, 0.7368, 0.8365], ["Be", 0.4326, 0.0115, 0.8208], ["O", 0.3749, 0.9334, 0.7817], ["Be", 0.2995, 0.9448, 0.5845], ["O", 0.3928, 0.5433, 0.6722], ["Be", 0.1087, 0.5946, 0.9402], ["O", 0.5124, 0.7564, 0.6485], ["Be", 0.242, 0.0481, 0.8734], ["O", 0.5659, 0.5303, 0.5025], ["Be", 0.7087, 0.1047, 0.5282], ["Be", 0.4741, 0.658, 0.9128], ["O", 0.2039, 0.6857, 0.6699], ["Be", 0.7834, 0.0553, 0.9161], ["O", 0.1855, 0.4178, 0.6499], ["Be", 0.4498, 0.8412, 0.5113], ["Be", 0.7713, 0.6469, 0.8672], ["O", 0.281, 0.3048, 0.5805], ["O", 0.031, 0.0221, 0.5801], ["O", 0.6549, 0.6428, 0.5805], ["O", 0.0636, 0.0218, 0.4944], ["Be", 0.6504, 0.0149, 0.867], ["Be", 0.1737, 0.598, 0.5111], ["O", 0.8976, 0.1277, 0.8925], ["Be", 0.5974, 0.4918, 0.91], ["Be", 0.7988, 0.1962, 0.8668], ["Be", 0.1571, 0.2994, 0.8741], ["O", 0.2693, 0.7991, 0.5814], ["Be", 0.8836, 0.0225, 0.6584], ["O", 0.2553, 0.0549, 0.5536], ["Be", 0.6448, 0.9874, 0.7827], ["Be", 0.2455, 0.7338, 0.719], ["Be", 0.1204, 0.2476, 0.765], ["O", 0.0502, 0.8144, 0.627], ["O", 0.8016, 0.9875, 0.5395], ["O", 0.1431, 0.7872, 0.7503], ["Be", 0.734, 0.1551, 0.7278], ["O", 0.7696, 0.0611, 0.7666], ["O", 0.0079, 0.1944, 0.795], ["O", 0.8813, 0.3909, 0.4673], ["O", 0.6273, 0.1238, 0.5732], ["O", 0.8132, 0.2763, 0.8253], ["O", 0.0497, 0.5415, 0.496], ["O", 0.2904, 0.3311, 0.8887], ["O", 0.3899, 0.1577, 0.7447], ["O", 0.8268, 0.2581, 0.733], ["O", 0.5728, 0.5714, 0.7201], ["Be", 0.2037, 0.8071, 0.6261], ["O", 0.8696, 0.3794, 0.9839], ["Be", 0.8254, 0.9463, 0.7386], ["O", 0.8171, 0.7135, 0.9154], ["O", 0.8234, 0.9285, 0.6865], ["Be", 0.8321, 0.7445, 0.7882], ["Be", 0.0838, 0.363, 0.6856], ["Be", 0.8125, 0.3878, 0.5127], ["O", 0.0529, 0.7136, 0.9641], ["Be", 0.0598, 0.7013, 0.6613], ["O", 0.59, 0.9136, 0.7441], ["O", 0.3877, 0.727, 0.7303], ["Be", 0.3381, 0.4342, 0.923], ["O", 0.2218, 0.7207, 0.4959], ["Be", 0.3159, 0.6938, 0.5496], ["Be", 0.1169, 0.9024, 0.9206], ["O", 0.6322, 0.4629, 0.804], ["O", 0.7343, 0.6947, 0.6673], ["Be", 0.5627, 0.6338, 0.539], ["Be", 0.6071, 0.2575, 0.6756], ["Be", 0.9677, 0.489, 0.8729], ["O", 0.5491, 0.7313, 0.9524], ["O", 0.7039, 0.2924, 0.6399], ["O", 0.6235, 0.632, 0.8813], ["Be", 0.1485, 0.9262, 0.7684], ["O", 0.842, 0.1094, 0.6176], ["O", 0.3582, 0.1, 0.8526], ["Be", 0.9596, 0.1882, 0.635], ["O", 0.891, 0.8619, 0.4708], ["O", 0.1546, 0.9822, 0.9599]]}, "structure_after_r2scan": {"lattice_angstrom": [[10.88, 0.0, 0.0], [0.0, 10.88, 0.0], [0.0, 0.0, 29.949]], "sites_fractional": [["Si", 0.9883, 0.9699, 0.4512], ["Si", 0.274, 0.2836, 0.455], ["Si", 0.984, 0.4852, 0.4475], ["Si", 0.2765, 0.7714, 0.4479], ["Si", 0.5171, 0.0072, 0.4597], ["Si", 0.7341, 0.2229, 0.456], ["Si", 0.4929, 0.4814, 0.4581], ["Si", 0.7728, 0.7674, 0.4516], ["Si", 0.1308, 0.3764, 0.4069], ["Si", 0.3794, 0.1276, 0.4146], ["Si", 0.1287, 0.8722, 0.405], ["Si", 0.3854, 0.6205, 0.4095], ["Si", 0.6268, 0.3688, 0.4116], ["Si", 0.8781, 0.1201, 0.4109], ["Si", 0.6275, 0.8783, 0.4101], ["Si", 0.8742, 0.6258, 0.406], ["Si", 0.0004, 0.2483, 0.3642], ["Si", 0.2548, 0.0058, 0.3644], ["Si", 0.0011, 0.7493, 0.3613], ["Si", 0.2538, 0.504, 0.3627], ["Si", 0.5, 0.2484, 0.3646], ["Si", 0.7514, 0.0018, 0.3633], ["Si", 0.5035, 0.7511, 0.3639], ["Si", 0.7468, 0.4962, 0.3637], ["Si", 0.125, 0.125, 0.3179], ["Si", 0.375, 0.375, 0.3179], ["Si", 0.125, 0.625, 0.3179], ["Si", 0.375, 0.875, 0.3179], ["Si", 0.625, 0.125, 0.3179], ["Si", 0.875, 0.375, 0.3179], ["Si", 0.625, 0.625, 0.3179], ["Si", 0.875, 0.875, 0.3179], ["Si", 0.0, 0.0, 0.2725], ["Si", 0.25, 0.25, 0.2725], ["Si", 0.0, 0.5, 0.2725], ["Si", 0.25, 0.75, 0.2725], ["Si", 0.5, 0.0, 0.2725], ["Si", 0.75, 0.25, 0.2725], ["Si", 0.5, 0.5, 0.2725], ["Si", 0.75, 0.75, 0.2725], ["Si", 0.125, 0.375, 0.227], ["Si", 0.375, 0.125, 0.227], ["Si", 0.125, 0.875, 0.227], ["Si", 0.375, 0.625, 0.227], ["Si", 0.625, 0.375, 0.227], ["Si", 0.875, 0.125, 0.227], ["Si", 0.625, 0.875, 0.227], ["Si", 0.875, 0.625, 0.227], ["Si", 0.0, 0.25, 0.1816], ["Si", 0.25, 0.0, 0.1816], ["Si", 0.0, 0.75, 0.1816], ["Si", 0.25, 0.5, 0.1816], ["Si", 0.5, 0.25, 0.1816], ["Si", 0.75, 0.0, 0.1816], ["Si", 0.5, 0.75, 0.1816], ["Si", 0.75, 0.5, 0.1816], ["Si", 0.125, 0.125, 0.1362], ["Si", 0.375, 0.375, 0.1362], ["Si", 0.125, 0.625, 0.1362], ["Si", 0.375, 0.875, 0.1362], ["Si", 0.625, 0.125, 0.1362], ["Si", 0.875, 0.375, 0.1362], ["Si", 0.625, 0.625, 0.1362], ["Si", 0.875, 0.875, 0.1362], ["Si", 0.0018, 0.0041, 0.0928], ["Si", 0.2467, 0.2489, 0.0887], ["Si", 0.9956, 0.5044, 0.091], ["Si", 0.2542, 0.7434, 0.0924], ["Si", 0.4951, 0.0059, 0.0886], ["Si", 0.7471, 0.2501, 0.0903], ["Si", 0.5015, 0.5002, 0.0896], ["Si", 0.7439, 0.7511, 0.0903], ["Si", 0.1162, 0.3784, 0.0454], ["Si", 0.3634, 0.1222, 0.0386], ["Si", 0.1256, 0.87, 0.0522], ["Si", 0.3797, 0.628, 0.0431], ["Si", 0.617, 0.3688, 0.0428], ["Si", 0.8837, 0.1326, 0.0471], ["Si", 0.6243, 0.8821, 0.0442], ["Si", 0.8636, 0.6212, 0.0445], ["Si", 0.9734, 0.2805, 0.9974], ["Si", 0.2495, 0.9639, 0.9994], ["Si", 0.9803, 0.7716, 0.0086], ["Si", 0.2635, 0.4817, 0.0033], ["Si", 0.4693, 0.271, 0.9946], ["Si", 0.7831, 0.9857, 0.0053], ["Si", 0.4792, 0.781, 0.9985], ["Si", 0.756, 0.478, 0.9979], ["Be", 0.7142, 0.4097, 0.8402], ["O", 0.406, 0.7323, 0.8725], ["Be", 0.3169, 0.031, 0.7424], ["Be", 0.7719, 0.6415, 0.5496], ["O", 0.0093, 0.4778, 0.7075], ["O", 0.2221, 0.3135, 0.7847], ["Be", 0.1248, 0.6755, 0.7928], ["O", 0.8773, 0.8478, 0.7586], ["O", 0.4316, 0.9789, 0.6021], ["Be", 0.9472, 0.3285, 0.8189], ["O", 0.445, 0.7231, 0.5348], ["Be", 0.7022, 0.1825, 0.606], ["O", 0.4414, 0.2916, 0.8194], ["O", 0.7597, 0.6243, 0.7617], ["O", 0.944, 0.709, 0.6957], ["O", 0.8743, 0.75, 0.5623], ["Be", 0.105, 0.1151, 0.7003], ["O", 0.8293, 0.5205, 0.8474], ["O", 0.5082, 0.9691, 0.5164], ["O", 0.0944, 0.2516, 0.7127], ["O", 0.9772, 0.6485, 0.7821], ["Be", 0.9722, 0.491, 0.536], ["Be", 0.5182, 0.0293, 0.5645], ["Be", 0.9618, 0.7214, 0.5979], ["O", 0.6849, 0.5371, 0.9543], ["Be", 0.9835, 0.7561, 0.7442], ["O", 0.0151, 0.5874, 0.9012], ["Be", 0.8652, 0.5528, 0.7956], ["O", 0.2165, 0.5227, 0.952], ["O", 0.9304, 0.4279, 0.7782], ["Be", 0.4363, 0.6228, 0.7609], ["O", 0.1188, 0.1459, 0.8731], ["Be", 0.387, 0.2302, 0.6989], ["O", 0.0093, 0.0795, 0.6614], ["Be", 0.0344, 0.4516, 0.6158], ["Be", 0.539, 0.0124, 0.7065], ["O", 0.4469, 0.5151, 0.9167], ["O", 0.7423, 0.062, 0.9627], ["Be", 0.4927, 0.4128, 0.8022], ["O", 0.2167, 0.9613, 0.6347], ["O", 0.9467, 0.3334, 0.6413], ["Be", 0.8725, 0.3964, 0.7294], ["Be", 0.2553, 0.2004, 0.5453], ["Be", 0.1136, 0.033, 0.5378], ["O", 0.7384, 0.9401, 0.8859], ["Be", 0.2606, 0.4521, 0.7795], ["Be", 0.2612, 0.3037, 0.6291], ["Be", 0.0757, 0.9761, 0.6235], ["O", 0.8836, 0.8771, 0.9909], ["O", 0.3078, 0.1922, 0.6577], ["O", 0.1707, 0.5522, 0.7696], ["Be", 0.677, 0.6743, 0.9338], ["O", 0.5619, 0.9972, 0.8241], ["O", 0.2087, 0.2489, 0.5011], ["Be", 0.4759, 0.4701, 0.6967], ["Be", 0.01, 0.1613, 0.9112], ["O", 0.0769, 0.9655, 0.8131], ["Be", 0.3498, 0.2473, 0.7833], ["O", 0.7965, 0.4795, 0.6888], ["O", 0.7259, 0.7392, 0.5029], ["O", 0.6363, 0.1086, 0.474], ["Be", 0.8206, 0.847, 0.526], ["Be", 0.0353, 0.5208, 0.7574], ["O", 0.0381, 0.2338, 0.9521], ["O", 0.3962, 0.4898, 0.7744], ["O", 0.6169, 0.1302, 0.695], ["O", 0.4876, 0.3314, 0.6924], ["O", 0.5264, 0.694, 0.7934], ["O", 0.5178, 0.2402, 0.9453], ["O", 0.7591, 0.2517, 0.5115], ["Be", 0.8229, 0.7866, 0.6823], ["Be", 0.0928, 0.8577, 0.8496], ["O", 0.3801, 0.385, 0.4691], ["Be", 0.6271, 0.7009, 0.6262], ["Be", 0.4533, 0.671, 0.6847], ["O", 0.6652, 0.1481, 0.883], ["O", 0.6493, 0.3788, 0.8864], ["Be", 0.4568, 0.8396, 0.7593], ["Be", 0.886, 0.038, 0.5701], ["O", 0.9849, 0.592, 0.6283], ["Be", 0.3668, 0.2457, 0.8602], ["O", 0.9938, 0.8468, 0.8909], ["Be", 0.046, 0.0961, 0.8291], ["O", 0.0583, 0.4228, 0.5673], ["O", 0.3849, 0.869, 0.4639], ["O", 0.4162, 0.9788, 0.6836], ["O", 0.1736, 0.0291, 0.7328], ["O", 0.3568, 0.3736, 0.982], ["O", 0.0269, 0.3698, 0.8599], ["Be", 0.5209, 0.6936, 0.8454], ["Be", 0.8252, 0.834, 0.8784], ["O", 0.8316, 0.5035, 0.5417], ["Be", 0.3301, 0.0496, 0.6479], ["Be", 0.2477, 0.5483, 0.66], ["Be", 0.6281, 0.586, 0.7767], ["Be", 0.607, 0.2577, 0.9076], ["O", 0.2147, 0.9076, 0.8828], ["O", 0.2454, 0.5583, 0.5494], ["Be", 0.956, 0.7153, 0.9164], ["Be", 0.4564, 0.8889, 0.6426], ["O", 0.3634, 0.8708, 0.9832], ["Be", 0.8038, 0.374, 0.6523], ["Be", 0.7067, 0.5959, 0.705], ["Be", 0.8461, 0.1985, 0.7798], ["Be", 0.2785, 0.7845, 0.8623], ["O", 0.7921, 0.7573, 0.835], ["Be", 0.9218, 0.5655, 0.6788], ["Be", 0.2027, 0.4253, 0.5602], ["O", 0.17, 0.7388, 0.8346], ["Be", 0.4212, 0.0135, 0.8203], ["O", 0.3622, 0.9379, 0.7805], ["Be", 0.2938, 0.9475, 0.5823], ["O", 0.3822, 0.5468, 0.6709], ["Be", 0.1023, 0.5971, 0.9401], ["O", 0.504, 0.7591, 0.6475], ["Be", 0.2325, 0.0488, 0.8746], ["O", 0.5599, 0.5279, 0.5028], ["Be", 0.7003, 0.1073, 0.526], ["Be", 0.4632, 0.6574, 0.9131], ["O", 0.1934, 0.6873, 0.6692], ["Be", 0.7761, 0.0539, 0.9144], ["O", 0.1751, 0.4212, 0.6486], ["Be", 0.4476, 0.8402, 0.5092], ["Be", 0.7628, 0.6469, 0.8666], ["O", 0.2704, 0.3077, 0.5794], ["O", 0.0229, 0.0274, 0.5787], ["O", 0.647, 0.6477, 0.5792], ["O", 0.0579, 0.0226, 0.4933], ["Be", 0.6396, 0.0169, 0.8656], ["Be", 0.167, 0.6015, 0.5097], ["O", 0.8891, 0.1274, 0.8898], ["Be", 0.5909, 0.4918, 0.9101], ["Be", 0.7892, 0.1985, 0.8657], ["Be", 0.1456, 0.3003, 0.8762], ["O", 0.2613, 0.8025, 0.5801], ["Be", 0.8734, 0.0273, 0.6555], ["O", 0.2483, 0.0583, 0.5526], ["Be", 0.6344, 0.9886, 0.7812], ["Be", 0.2342, 0.7347, 0.7181], ["Be", 0.1083, 0.2515, 0.7636], ["O", 0.0419, 0.818, 0.6256], ["O", 0.7939, 0.9908, 0.5374], ["O", 0.131, 0.792, 0.7485], ["Be", 0.7222, 0.1591, 0.7266], ["O", 0.7584, 0.0636, 0.7648], ["O", 0.9977, 0.1961, 0.7939], ["O", 0.8801, 0.3928, 0.4673], ["O", 0.6184, 0.1257, 0.5712], ["O", 0.8038, 0.2785, 0.8239], ["O", 0.0442, 0.5462, 0.4944], ["O", 0.2804, 0.3312, 0.8889], ["O", 0.3782, 0.1618, 0.7438], ["O", 0.8162, 0.2611, 0.7318], ["O", 0.5622, 0.5745, 0.718], ["Be", 0.1941, 0.8127, 0.624], ["O", 0.8646, 0.3802, 0.9823], ["Be", 0.8147, 0.9506, 0.7362], ["O", 0.8086, 0.7156, 0.9145], ["O", 0.8144, 0.9331, 0.6841], ["Be", 0.817, 0.7462, 0.7866], ["Be", 0.0731, 0.3677, 0.684], ["Be", 0.8031, 0.3918, 0.5107], ["O", 0.049, 0.72, 0.9623], ["Be", 0.0506, 0.7047, 0.6598], ["O", 0.5775, 0.9169, 0.7424], ["O", 0.3779, 0.7306, 0.7294], ["Be", 0.3323, 0.432, 0.9244], ["O", 0.2187, 0.724, 0.4954], ["Be", 0.3064, 0.6976, 0.5471], ["Be", 0.1089, 0.8991, 0.9212], ["O", 0.6231, 0.4614, 0.8027], ["O", 0.7247, 0.6985, 0.6666], ["Be", 0.5532, 0.6321, 0.5384], ["Be", 0.5963, 0.2608, 0.6733], ["Be", 0.959, 0.4901, 0.873], ["O", 0.5418, 0.7312, 0.9513], ["O", 0.6929, 0.2959, 0.6378], ["O", 0.6167, 0.6314, 0.8799], ["Be", 0.134, 0.9293, 0.7675], ["O", 0.833, 0.1148, 0.615], ["O", 0.3471, 0.1011, 0.8521], ["Be", 0.9497, 0.1933, 0.6325], ["O", 0.8872, 0.8623, 0.4699], ["O", 0.1533, 0.9841, 0.9582]]}, "definitions": "The barrier for holes is the channel's valence edge less the insulator's, and that for electrons is the insulator's conduction edge less the channel's. By our own rule, the glass's valence edge passes over one filled level for every 20 anions, which in oxides usually puts it 0.2 to 0.7 eV under the highest, and with nitrogen can put it further. Its conduction edge passes over up to as many empty levels that are spread over fewer than ten atoms.", "run_times": ["r²SCAN and HSE06 on the channel's crystal in our DFT code (8 atoms): 26 s on 16 vCPUs (Intel Xeon).", "melt, quench and vibrations of the glass with PET-MAD, 6 runs (152 atoms): 3,662 to 5,825 s each on 4 vCPUs (AMD EPYC).", "r²SCAN relaxation of the glass in our DFT code, 6 runs (152 atoms): 61 to 230 s each on 16 vCPUs (AMD EPYC, Intel Xeon).", "levels of the glass in our DFT code, once with HSE06 and twice with dielectric-dependent PBE0, 6 runs (152 atoms): 126 to 235 s each on 16 vCPUs (AMD EPYC, Intel Xeon).", "melt and quench of the insulator on the channel with PET-MAD, 10 runs (272 atoms): 765 to 1,690 s each on 16 vCPUs (AMD EPYC, Intel Xeon).", "r²SCAN relaxation of the stack in our DFT code, 10 runs (272 atoms): 64 to 218 s each on 16 vCPUs (AMD EPYC)."]}